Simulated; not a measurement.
{"formula": "HfPt2Au", "space_group": "Pmmn", "property": "electric field gradients and quadrupole couplings", "method": {"name": "r²SCAN", "program": "dft", "known_error": "These runs use's own PAW data, which differ from the ground state's."}, "notes": ["The gradients are for atoms at rest. Vzz is the tensor's principal value of largest size. A coupling is the size of eQVzz/h, for the isotope's tabulated quadrupole moment Q (Stone, IAEA, INDC(NDS)-0833, 2021).", "Spin–orbit coupling is left out, which can move the gradients at and beside Hf, Pt and Au. In our tests it moved some heavy elements' by next to nothing, and Bi's in Bi₂Se₃ by over half.", "We haven't compared a gradient at Pt with measurement, so the known error doesn't cover it."], "caution": "Some of these results are doubtful; see the notes after them.", "values": {"sites": {"Hf": {"Vzz_1e21_V_per_m2": 8.77, "asymmetry": 0.17, "isotope": "177Hf", "quadrupole_coupling_size_MHz": 715, "highest_NQR_line_MHz": 153}, "Pt": {"Vzz_1e21_V_per_m2": -6.2, "asymmetry": 0.03}, "Au": {"Vzz_1e21_V_per_m2": 18.6, "asymmetry": 0.2, "Vzz_axis": "along b (towards a neighbouring Hf)", "isotope": "197Au", "quadrupole_coupling_size_MHz": 246, "highest_NQR_line_MHz": 124}}}, "structure": {"origin_choice": 2, "cell": {"a": 4.722, "b": 5.705, "c": 4.963}, "sites": [["Hf", "2a", 0.25, 0.25, 0.1709], ["Pt", "4e", 0.25, 0, 0.6742], ["Au", "2b", 0.25, 0.75, 0.1744]], "relaxed_in": "r²SCAN", "starting_structure": "a calculated one from the Alexandria database"}, "ground_state": {"method": "r²SCAN", "program": "dft", "energy_above_hull_meV_per_atom": 36, "magnetic_order": "none"}, "notes_on_the_results": {"notes": ["By Löwdin's projections in the DFT code, Au's d orbitals hold 9.59 electrons, and dxy + dx²−y² − (dxz + dyz)/2 − dz² is +0.04, with z along the axis of Vzz. These counts move charge from anions to cations, so they compare only between sites with like neighbours, and to about 0.03 electron. A positive imbalance makes Vzz more positive, but uneven p orbitals, which aren't counted, often outweigh it.", "The gradient at Pt is what is left of large parts that cancel.", "The gradient at Au is less sure than the known error says. Those of linear gold(I) were 11 to 38% too small, and those of square-planar gold(III) up to 1.9 mm/s off, most of all where the measured one is near zero.", "At Hf and Pt, a coarser mesh of k-points may change the gradient by up to a quarter, or by 0.04 × 10²¹ V/m² where it is small."]}, "run_times": {"this_property": ["r²SCAN single point with electric field gradients (8 atoms, 2,880 k-points): 3.0 min on 4 vCPUs (Intel Xeon).", "r²SCAN single point with electric field gradients on a coarser k-mesh as a check (8 atoms, 1,440 k-points): 92 s on 4 vCPUs (Intel Xeon).", "r²SCAN single point (8 atoms, 672 k-points): 41 s on 4 vCPUs (AMD EPYC).", "Together these used 21 vCPU-minutes."]}}